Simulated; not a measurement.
{"formula": "Sr6PdBi2", "space_group": "P-62m", "property": "magnetic ground state among collinear orders", "method": {"name": "r²SCAN+rVV10", "program": "dft", "known_error": "On metals with no moment on V to Ni or in an f shell in our tests, it told rightly whether a magnet has a net moment or is an antiferromagnet in 4 of 7, gave moments to 7 of 18 that have no magnetic order, and made weak magnets' moments several times too large. Its competing phases and elements may have used any of our builds. Put on one zero, their energies agreed within 0.13 meV per atom in nine of ten, but about one magnetic run in fifty ended in another state."}, "notes": ["The moments are spins alone, and a site's is that within a sphere whose radius is about 0.4 of its atom's shortest bond.", "A label such as Sr1 counts that element's sites, in the structure's order.", "The values with spin–orbit coupling rest on a further run, with no atom moved and the spins started along c. All the others leave it out."], "caution": "Some of these results are doubtful; see the notes after them.", "structure": {"cell": {"a": 8.901, "c": 4.808}, "sites": [["Sr", "3f", 0.4103, 0, 0], ["Sr", "3g", 0.7549, 0, 0.5], ["Pd", "1a", 0, 0, 0], ["Bi", "2d", "1/3", "2/3", 0.5]], "relaxed_in": "r²SCAN+rVV10", "starting_structure": "a calculated one from the Alexandria database"}, "values": {"magnetic_order": "ferromagnetic", "kind_of_order_is_decided_in_this_method": false, "net_moment_μB_per_formula_unit": 0.65, "magnetisation_T": 0.023, "site_moments_μB": {"Sr1": 0.04}, "spin_polarisation_at_fermi_level_percent": -61, "with_spin_orbit": {"net_spin_moment_μB_per_formula_unit": 0.57}, "without_it_on_the_same_k_points": {"net_spin_moment_μB_per_formula_unit": 0.64}, "list_of_orders": [{"order": "parallel spins", "energy_meV_per_magnetic_atom": 0}, {"order": "no moments", "energy_meV_per_magnetic_atom": 15.2}]}, "ground_state": {"method": "r²SCAN+rVV10", "program": "dft", "energy_above_hull_meV_per_atom": 78}, "notes_on_the_results": {"notes": ["By their coarse meshes of k-points, the list's energies can be several meV off.", "The polarisation is averaged over about 0.1 eV, and is negative since it favours the minority spin.", "The magnetic order is undecided, since a rougher run with opposed spins, which are slight within the atomic spheres, ended near or below parallel spins and wasn't followed up. The values are for the lowest of the other states. DFT often gives a metal weak moments that the real one lacks, so this one's may not be real.", "No state is clearly lower than this one, of those found from seven collinear starts. The list's distances and energies, per magnetic atom, are from rougher runs with fewer k-points, on the structure relaxed from parallel spins. With the two compared states relaxed and with the full k-points, the best other state lies 13.7 meV per magnetic atom higher. Most of the moment lies outside the spheres of the atoms that count as magnetic, so these energies aren't couplings between those atoms' spins. One rougher run, whose opposed spins are slight within the atomic spheres, ended 1.4 meV per magnetic atom above parallel spins, and isn't counted among the other states. So parallel spins may lead by less or not at all. The atoms that count as magnetic here are half of the Sr."]}}